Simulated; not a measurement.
{"formula": "La2Ta3O8S2", "space_group": "Pnnm", "property": "refractive index and optical absorption", "method": {"name": "r²SCAN by independent particles, moved to HSE06's gap, without excitons, local fields, phonons or spin–orbit coupling", "program": "dft", "known_error": "In our tests on 54 crystals with direct gaps over 1.2 eV, it missed the refractive index measured below the gap by 3% on average, while Abbe numbers were about a quarter too high, and absorption near the edge was often only half the measured."}, "notes": ["r²SCAN misplaces the f levels of La, so the transitions from or to them are unreliable.", "The onsets share the error of HSE06's gap. In our tests on 150 semiconductors to which it gave 1 to 4 eV, HSE06 missed the measured gap by 0.3 eV on average, and was up to about 1 eV too narrow in ionic ones.", "Coordinates of k are in the reciprocal axes of the conventional cell.", "The remaining notes are on the crystal's structure and ground state.", "The gap in r²SCAN is typically 20 to 30% too narrow, by our tests."], "caution": "Some of these results are doubtful; see the notes after them.", "values": {"refractive_index_at_long_wavelengths": 2.37, "electronic_permittivity": 5.61, "refractive_index_at_589_nm": 2.53, "refractive_index_at_589_nm_by_polarisation": {"along a": 2.34, "along b": 2.43, "along c": 2.79}, "birefringence_at_long_wavelengths": 0.253, "birefringence_at_589_nm": 0.447, "abbe_number": null, "onset_of_direct_absorption_at_1_per_μm_eV": 2.05, "onset_above_band_gap_eV": 0.24, "onset_of_direct_absorption_at_10_per_μm_eV": 2.86, "direct_absorption_at_589_nm_per_μm": 1.1, "efficiency_of_an_ideal_solar_cell_0.5_μm_thick_by_direct_absorption_percent": 16.8}, "structure": {"cell": {"a": 9.893, "b": 11.83, "c": 7.657}, "sites": [["La", "4g", 0.2055, 0.3353, 0], ["La", "4g", 0.2713, 0.8449, 0], ["Ta", "4e", 0, 0, 0.287], ["Ta", "8h", 0.1365, 0.5809, 0.2502], ["O", "4g", 0.1332, 0.554, 0], ["O", "4g", 0.3493, 0.0498, 0], ["O", "8h", 0.0558, 0.3976, 0.2559], ["O", "8h", 0.1969, 0.9756, 0.2656], ["O", "8h", 0.2129, 0.7226, 0.25], ["S", "4g", 0.0195, 0.1327, 0], ["S", "4g", 0.4822, 0.6536, 0]], "relaxed_in": "r²SCAN", "starting_structure": "a calculated one from the Materials Project"}, "ground_state": {"method": "r²SCAN", "program": "dft", "energy_above_hull_meV_per_atom": 0, "magnetic_order": "none"}, "notes_on_the_results": {"notes": ["Every transition is moved up by 0.65 eV, which makes the least direct gap 1.84 eV, as in HSE06. That is also its band gap, to within 0.02 eV.", "The transition across r²SCAN's least direct gap, at the zone-boundary point k = (0.5, 0, 0), is forbidden or nearly so: its Kane energy 2|p|²/m is under 0.01 eV. The first transition at that point whose mean Kane energy is 1 eV or more lies 1.03 eV higher.", "Some polarisation reaches 1 per μm at 2.03 eV, and at 2.88 eV all of them do, a spread of 0.85 eV. By axis, it is first reached at 2.88 eV along a, 2.03 eV along b and 2.03 eV along c. In between, the strongest absorption falls back to 0.89 per μm, at 2.25 eV.", "Up to 9 eV, the mean ε₂, smoothed, has peaks of 3.5 at 3.0 eV and 8.1 at 7.3 eV.", "Light of 589 nm lies above the direct gap, so the index there is the real part of a complex one, which we haven't tested and which can change fast with the wavelength. The mean index rises by 0.1612 from 656 to 486 nm, for an Abbe number of 9.5, which doesn't count, since the crystal absorbs at or near those wavelengths.", "Sunlight (AM1.5G) offers 19.2 mA/cm² above the band gap of 1.82 eV, of which a film 500 nm thick on a mirror, with no reflection at its front, absorbs 12.1. With only the radiative loss of a perfect absorber with that gap, a film's efficiency would be 16.8%."]}, "run_times": {"this_property": ["HSE06 single point with band energies (60 atoms, 12 k-points, bands at 7 k-points): 86 s on 32 vCPUs (AMD EPYC).", "r²SCAN single point with independent-particle optics, 2 runs (60 atoms, 24 k-points): 62 s (1 k-point for the optics, 233 empty bands) and 33 min (343 empty bands) on 16 vCPUs (AMD EPYC).", "Together these used 9.9 vCPU-hours."]}}